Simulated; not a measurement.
{"formula": "Yb(NH2)2", "space_group": "I4_1/amd", "property": "optical response and colour of a metal", "method": {"name": "r²SCAN", "program": "dft", "known_error": "In our tests on 21 metals, its reflectance near 633 nm missed the measured one by 4 percentage points in the median, but by 19 to 28 in copper, TiN and AuAl₂, and in an earlier test by 38 in VN."}, "notes": ["The spectrum is that of independent particles, without local fields or spin–orbit coupling. The free electrons' damping isn't calculated, but taken as 0.1 eV. The transitions between bands are smeared by 0.1 eV, and their lifetimes, which would smooth peaks and dips, are left out.", "A reflectance is a flat surface's at normal incidence, and the colour is that of its mirror reflection in daylight. They and ε are means over polarisations. The film is free-standing and has that mean ε, and the sunlight is AM1.5G. The sphere is far smaller than the wavelength, and a value for a range is a mean over photon energy.", "These are the figures of the magnetic order that is given, and can change much with that order. The plasma energy and colour can be far off if the moments are false. Correlation, which makes the electrons of a narrow f band heavier, is left out, so the real plasma energies are probably lower. r²SCAN misplaces the f levels of Yb, so the transitions from or to them are unreliable.", "The lowest plasmon is taken as the first energy at which ε₁ rises through zero with an ε₂ under 2, or under 5 if that zero is sharp. The strongest peak of energy loss can lie far higher.", "The remaining notes are on the crystal's structure and ground state.", "r²SCAN binds trivalent Yb too weakly, by about 0.6 eV for each Yb atom beyond its usual error, and divalent YbCl₂ by 0.4, in our tests against measurement."], "caution": "The crystal's structure or ground state is in some doubt; see the notes after the results.", "values": {"unscreened_plasma_energy_of_free_electrons_eV": 1.4, "least_unscreened_plasma_energy_over_polarisations_eV": 1.29, "polarisation_of_plasmon_and_onset": "across c", "lowest_plasmon_eV": 0.92, "interband_onset_eV": null, "width_of_clear_window_above_plasmon_eV": 0.19, "reflectance_percent": {"450 nm": 7, "550 nm": 11, "633 nm": 12, "650 nm": 12}, "permittivity_at_633_nm": {"ε1": 2.6, "ε2": 2.1}, "interband_ε2": {"0.5 eV": 4.0, "0.75 eV": 1.4, "1 eV": 1.2, "1.25 eV": 1.6, "1.5 eV": 1.9, "2 eV": 2.1, "3 eV": 1.2, "5 eV": 0.79}, "colour_CIELAB": {"L*": 40, "a*": -3, "b*": 13, "C*": 13}, "sunlight_absorbed_by_an_opaque_piece_percent": 85, "daylight_through_a_10_nm_film_percent": 80, "width_of_hyperbolic_range_eV": 0.0, "absorption_of_a_small_sphere_in_water_um2_per_um3": {"400 to 700 nm": 12, "700 to 1350 nm": 6.9}, "mean_interband_ε2_from_800_to_2500_nm": 1.7}, "structure": {"origin_choice": 2, "cell": {"a": 5.083, "c": 10.605}, "sites": [["Yb", "4a", 0, 0.75, 0.125], ["N", "8e", 0, 0.25, 0.1059], ["H", "16h", 0, 0.0908, 0.5845]], "relaxed_in": "r²SCAN", "starting_structure": "a measured one from the Crystallography Open Database"}, "ground_state": {"method": "r²SCAN", "program": "dft", "energy_above_hull_meV_per_atom": 15, "magnetic_order": "ferromagnetic", "kind_of_order_is_decided_in_this_method": false}, "notes_on_the_results": {"notes": ["The free electrons' plasma energy is 1.40 eV (1.5 across c and 1.3 along c). The plasmon is given for light polarised across c, where the crystal conducts best. With the transitions between bands, the lowest plasmon lies at 0.92 eV, where that polarisation's ε₁ rises through zero and ε₂, with the free electrons' part, is 1.1. By axis, the lowest plasmons are: 0.92 eV across c and 0.86 eV along c.", "Up to 8 eV, the mean ε₂ of the transitions between bands has a local peak of 2.1 at 2.2 eV. For light polarised across c, the ε₂ of the transitions between bands is already over 1 at 0.3 eV, the lowest energy that is looked at, so no onset is given. But it falls under 1 higher up. Counting only energies below 5 eV, it stays there longest from 3.04 eV, and that stretch ends at 5.23 eV. It stays under 1 from the plasmon up to 1.12 eV, which is a clear window of 0.19 eV.", "At 633 nm, depending on the polarisation, it reflects 10% across c and 14% along c, a contrast of 4 points.", "Between 0.5 and 5 eV, a small sphere of it in water absorbs with its most prominent peak at 0.72 eV, where its cross-section for each volume is 38 μm² per μm³ and ε is −3.2 + 1.7i for the polarisation that absorbs most. The sphere's plasmon needs ε₁ near −3.5 and a small ε₂.", "From 0.87 eV to 0.92 eV, ε₁ is negative for one polarisation and positive for another. But to count as hyperbolic it has to be larger in size than ε₂ in both, and no such range is 0.05 eV wide. Within that stretch it comes nearest at 0.90 eV, where ε is −0.26 + 1.1i across c and 0.50 + 1.9i along c.", "The remaining notes are on the crystal's structure and ground state.", "The magnetic order is undecided, since no order with opposed spins was tried. DFT often gives a metal weak moments that the real one lacks, so this one's may not be real.", "r²SCAN puts ytterbium's filled 4f states too high, which often closes a gap, and then makes its magnetic order unreliable. In that functional the crystal's electrons nearly fill whole bands, so the real one may well be a semiconductor.", "Spin–orbit coupling takes the ground state's density of states at the Fermi level from 0.40 to 0.63 per eV per atom. So large a change may come from a sharp peak, and is then unreliable.", "Its moment on Yb probably comes from its 4f states lying too high, since divalent Yb has none."]}, "run_times": {"this_property": ["r²SCAN single point with independent-particle optics (14 atoms, 600 k-points, 57 empty bands, spin-polarised): 3.9 min on 16 vCPUs (AMD EPYC)."]}}